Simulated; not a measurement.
{"formula": "MnVF5", "space_group": "Immm", "property": "band gap", "method": {"name": "HSE06, without phonons or spin–orbit coupling", "program": "dft", "known_error": "In our tests on 44 magnetic insulators of 3d metals, HSE06 missed the measured gap, mostly an edge of absorption, by 0.7 eV on average, and was usually too wide."}, "notes": ["Whether the gap is direct is judged in the zone of the magnetic cell, which is twice as large as the crystal's primitive cell and folds its bands.", "Excitations within a partly filled d shell can absorb light far below this gap.", "The remaining notes are on the crystal's structure and ground state.", "r²SCAN+U can choose the wrong magnetic order, or give one to a crystal that really has none."], "caution": "The crystal's structure or ground state is in some doubt; see the notes after the results.", "values": {"band_gap_eV": 3.61, "gap_type": "indirect", "least_direct_gap_eV": 3.67, "sizes_of_the_largest_moments_within_atomic_spheres_μB": {"Mn": 4.16, "V": 1.54}}, "structure": {"cell": {"a": 3.835, "b": 6.387, "c": 7.829}, "sites": [["Mn", "2a", 0, 0, 0], ["V", "2c", 0.5, 0.5, 0], ["F", "2d", 0.5, 0, 0.5], ["F", "4h", 0, 0.3038, 0.5], ["F", "4i", 0, 0, 0.2553]], "relaxed_in": "r²SCAN+U (U = 1.7 eV on Mn and 1 eV on V)", "starting_structure": "a calculated one from the Alexandria database"}, "ground_state": {"method": "r²SCAN+U", "program": "dft", "energy_above_hull_meV_per_atom": 38, "band_gap_eV": 1.75, "magnetic_order": "antiferromagnetic"}, "notes_on_the_results": {"notes": ["The remaining notes are on the crystal's structure and ground state.", "Another structure of this formula, one built by analogy in space group C2/c, lies 32 meV per atom below the crystal."]}, "run_times": {"this_property": ["HSE06 single point with band energies (14 atoms, 45 k-points, bands at 5 k-points, spin-polarised): 32 s on 16 vCPUs (AMD EPYC)."]}}